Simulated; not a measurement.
{"material": "amorphous Hf₀.₆Ta₀.₄O₁.₃₄N₀.₅₇ on Si", "family": "amorphous insulators on silicon, germanium and other cubic channels", "design": {"channel": "Si", "host": "Hf", "guest": "Ta", "share": 0.4, "nitrogen": 0.3}, "what": "one periodic stack of amorphous Hf₀.₆Ta₀.₄O₁.₃₄N₀.₅₇ and Si(001), with two interfaces", "formula": "Hf24Ta16N28O62Si88", "method": "A stack is periodic, with two abrupt interfaces on Si(001), and has no native oxide, interlayer, hydrogen or fixed charge. The insulator has just enough extra anions to take the electrons of the faces' cut bonds. The insulator was melted and quenched between the faces by the learned potential PET-MAD, with every mass set to 25 u, under restraints that keep the channel whole, its back bonds free of anions, the anions apart and the film unpolarised. Then r²SCAN relaxed it for up to about eight steps at one k-point, with the channel's inner planes held, and lined up the two sides by the potentials at their atoms. The insulator's edges are medians over 6 cells of the glass alone, which PET-MAD quenched and r²SCAN relaxed. They are from PBE0 with 1/ε∞ of exact exchange, in one snapshot of PET-MAD's zero-point and 300 K vibrations. The channel's edges are HSE06's at r²SCAN's lattice, with the valence edge raised as spin–orbit coupling raises r²SCAN's. The code is our DFT code, but for the channel's lattice and spin–orbit shift and the glass's ε∞, which are VASP's.", "check_against_measurements": {"summary": "This method failed its check, against internal photoemission from one group on 12 channels and photoemission from seven groups on silicon. Between channels, a change in the insulator's conduction edge over the channel's valence edge was 0.68 eV off (root mean square), where 0.5 was allowed and predicting no change gives 0.70. A change of insulator was 0.69 eV off for electrons, against 0.64, and 0.87 for holes, against 0.92. Without silica, both were about twice as far off as predicting no change. Against internal photoemission, the conduction edges of insulators other than silica lay 0.5 eV too low on silicon, on average, and 0.5 eV too high on germanium. Barriers for holes were 0.7 eV too high on average, and Al₂O₃'s and HfO₂'s on silicon 0.9 to 2.3 eV too high. Nine of the alloy channels weren't compared, SiGe among them. The channel's gap, which the barrier for electrons subtracts, is unchecked, as are the density, the permittivity and the bonds.", "properties": {}}, "caveats": ["The potential feels no long-range field, and it sets where the ions near the interface end up, and so the interface's dipole. Melting eight pairs again in r²SCAN moved their mean barriers by up to 0.7 eV, and the standard errors leave that out.", "A stack has a gap if r²SCAN gives it over 0.3 eV at its one k-point. The others are averaged in, and the mean is unsound if they are the majority.", "By our own rule, a cell is partly crystallised if its cations' strongest Bragg peak is over half a perfect crystal's. Glassy ones have 0.15 to 0.4 of it, and some lie between.", "The hybrid's gaps of these glasses can miss those of real films by about 2 eV either way. Silica's is 9.9 eV against a measured 8.9 (Afanas'ev and Stesmans, 2000)."], "against_photoemission": "This very pair wasn't compared. In the check's HfO₂ on Si, the insulator's conduction edge over the channel's valence edge is 0.65 eV below the median of 3 series of measurements (whose values span 0.1 eV), and the barrier for holes is 1.12 eV above the median of 6 series of measurements (whose values span 0.6 eV). In the check's Hf₀.₇Si₀.₃O₂ on Si, the insulator's conduction edge over the channel's valence edge is 0.37 eV below the median of 2 series of measurements (whose values span 0.5 eV), and the barrier for holes is 1.20 eV above the median of 2 series of measurements (whose values span 0.6 eV). In the check's Hf₀.₉Si₀.₁O₂ on Si, the insulator's conduction edge over the channel's valence edge is 0.25 eV below one group's measured value, and the barrier for holes is 0.63 eV above one group's measured value. Nitrogen moves the valence edge, and this design may miss by another amount.", "this_stack": {"electron_barrier_ev": 0.667, "hole_barrier_ev": 2.324, "r2scan_gap_at_one_k_point_ev": 0.99}, "mean_of_all_stacks": {"electron_barrier_ev": 0.429, "hole_barrier_ev": 2.562, "percent_with_a_gap": 100.0}, "partly_crystallised": false, "strongest_bragg_peak_of_the_cations": 0.232, "mean_atom_of_the_channel_faces": {"bonds_to_insulator_anions": 2.0, "bonds_to_insulator_cations": 0.0, "bonds_along_the_face": 0.0, "share_with_under_four_bonds": 0.0}, "largest_force_left_ev_angstrom": 1.356, "quench_ps": 13.8, "structure_from_learned_potential": {"lattice_angstrom": [[10.88, 0.0, 0.0], [0.0, 10.88, 0.0], [0.0, 0.0, 30.724]], "sites_fractional": [["Si", 0.9802, 0.9795, 0.4464], ["Si", 0.278, 0.2686, 0.4458], ["Si", 0.9731, 0.4799, 0.4409], ["Si", 0.2809, 0.7772, 0.4413], ["Si", 0.4764, 0.9895, 0.4415], ["Si", 0.752, 0.2941, 0.4483], ["Si", 0.4826, 0.4836, 0.4444], ["Si", 0.7886, 0.7602, 0.4466], ["Si", 0.1242, 0.3694, 0.4017], ["Si", 0.3727, 0.1284, 0.3967], ["Si", 0.1254, 0.8789, 0.4002], ["Si", 0.3766, 0.6248, 0.3987], ["Si", 0.6206, 0.3816, 0.3965], ["Si", 0.8669, 0.132, 0.4068], ["Si", 0.6305, 0.8713, 0.405], ["Si", 0.8833, 0.629, 0.3957], ["Si", 0.9975, 0.2453, 0.3572], ["Si", 0.2474, 0.0017, 0.354], ["Si", 0.0068, 0.7543, 0.3533], ["Si", 0.2465, 0.4996, 0.3557], ["Si", 0.5011, 0.2511, 0.3534], ["Si", 0.749, 0.003, 0.3583], ["Si", 0.5056, 0.7504, 0.356], ["Si", 0.751, 0.5041, 0.3538], ["Si", 0.125, 0.125, 0.3098], ["Si", 0.375, 0.375, 0.3098], ["Si", 0.125, 0.625, 0.3098], ["Si", 0.375, 0.875, 0.3098], ["Si", 0.625, 0.125, 0.3098], ["Si", 0.875, 0.375, 0.3098], ["Si", 0.625, 0.625, 0.3098], ["Si", 0.875, 0.875, 0.3098], ["Si", 0.0, 0.0, 0.2656], ["Si", 0.25, 0.25, 0.2656], ["Si", 0.0, 0.5, 0.2656], ["Si", 0.25, 0.75, 0.2656], ["Si", 0.5, 0.0, 0.2656], ["Si", 0.75, 0.25, 0.2656], ["Si", 0.5, 0.5, 0.2656], ["Si", 0.75, 0.75, 0.2656], ["Si", 0.125, 0.375, 0.2213], ["Si", 0.375, 0.125, 0.2213], ["Si", 0.125, 0.875, 0.2213], ["Si", 0.375, 0.625, 0.2213], ["Si", 0.625, 0.375, 0.2213], ["Si", 0.875, 0.125, 0.2213], ["Si", 0.625, 0.875, 0.2213], ["Si", 0.875, 0.625, 0.2213], ["Si", 0.0, 0.25, 0.1771], ["Si", 0.25, 0.0, 0.1771], ["Si", 0.0, 0.75, 0.1771], ["Si", 0.25, 0.5, 0.1771], ["Si", 0.5, 0.25, 0.1771], ["Si", 0.75, 0.0, 0.1771], ["Si", 0.5, 0.75, 0.1771], ["Si", 0.75, 0.5, 0.1771], ["Si", 0.125, 0.125, 0.1328], ["Si", 0.375, 0.375, 0.1328], ["Si", 0.125, 0.625, 0.1328], ["Si", 0.375, 0.875, 0.1328], ["Si", 0.625, 0.125, 0.1328], ["Si", 0.875, 0.375, 0.1328], ["Si", 0.625, 0.625, 0.1328], ["Si", 0.875, 0.875, 0.1328], ["Si", 0.0016, 0.9994, 0.0875], ["Si", 0.2501, 0.2458, 0.0857], ["Si", 0.0047, 0.4977, 0.0858], ["Si", 0.2418, 0.7521, 0.0892], ["Si", 0.4964, 0.0084, 0.0887], ["Si", 0.7494, 0.2486, 0.0877], ["Si", 0.5022, 0.4996, 0.0898], ["Si", 0.751, 0.7477, 0.0884], ["Si", 0.1253, 0.365, 0.0387], ["Si", 0.3722, 0.1199, 0.0384], ["Si", 0.1219, 0.8738, 0.0411], ["Si", 0.3678, 0.6212, 0.05], ["Si", 0.6296, 0.3818, 0.0438], ["Si", 0.8715, 0.1185, 0.0435], ["Si", 0.6229, 0.8803, 0.049], ["Si", 0.8778, 0.6263, 0.042], ["Si", 0.9733, 0.2531, 0.9962], ["Si", 0.2751, 0.9566, 0.995], ["Si", 0.9716, 0.775, 0.9959], ["Si", 0.2706, 0.4874, 0.0009], ["Si", 0.4859, 0.2768, 0.0021], ["Si", 0.7591, 0.9768, 0.0002], ["Si", 0.4821, 0.7624, 0.0114], ["Si", 0.7804, 0.4784, 0.998], ["Hf", 0.7785, 0.7912, 0.7372], ["O", 0.6798, 0.3115, 0.7155], ["Ta", 0.7867, 0.2361, 0.8248], ["O", 0.5854, 0.6775, 0.9868], ["Hf", 0.4645, 0.5943, 0.5496], ["O", 0.3352, 0.4404, 0.853], ["O", 0.4424, 0.047, 0.9161], ["N", 0.5438, 0.5504, 0.4899], ["O", 0.5993, 0.3232, 0.631], ["O", 0.5906, 0.1229, 0.681], ["O", 0.2054, 0.9665, 0.566], ["Hf", 0.6854, 0.6082, 0.8129], ["O", 0.3209, 0.4897, 0.5352], ["Hf", 0.1648, 0.5897, 0.5239], ["N", 0.9938, 0.6605, 0.8544], ["O", 0.0477, 0.5302, 0.4833], ["N", 0.1304, 0.4692, 0.5816], ["O", 0.2302, 0.5295, 0.6817], ["Ta", 0.5379, 0.2073, 0.5232], ["O", 0.2218, 0.5566, 0.9578], ["N", 0.754, 0.6741, 0.8779], ["Ta", 0.5116, 0.3467, 0.6914], ["N", 0.8338, 0.285, 0.6227], ["O", 0.7733, 0.5005, 0.6641], ["Ta", 0.6122, 0.1065, 0.9069], ["O", 0.2742, 0.2773, 0.9115], ["Hf", 0.2651, 0.1446, 0.6601], ["O", 0.386, 0.3905, 0.9842], ["N", 0.9687, 0.4367, 0.7346], ["O", 0.3764, 0.0187, 0.6254], ["O", 0.7115, 0.7544, 0.6758], ["N", 0.0545, 0.4595, 0.8995], ["N", 0.4493, 0.2769, 0.7455], ["N", 0.2621, 0.7035, 0.8831], ["O", 0.2183, 0.9785, 0.9464], ["N", 0.8006, 0.6164, 0.7635], ["N", 0.9926, 0.654, 0.6512], ["O", 0.0452, 0.0255, 0.4909], ["O", 0.9919, 0.224, 0.5477], ["Hf", 0.7246, 0.5068, 0.5078], ["O", 0.4156, 0.2883, 0.5581], ["N", 0.8755, 0.4856, 0.5718], ["O", 0.6318, 0.5295, 0.57], ["O", 0.4963, 0.7707, 0.8986], ["Ta", 0.3199, 0.1318, 0.8733], ["O", 0.457, 0.7919, 0.6451], ["N", 0.7756, 0.1929, 0.885], ["N", 0.7392, 0.0912, 0.7961], ["O", 0.1342, 0.1417, 0.8779], ["Ta", 0.9644, 0.0425, 0.6863], ["O", 0.5398, 0.738, 0.8159], ["N", 0.5188, 0.5282, 0.8987], ["Hf", 0.6204, 0.6563, 0.9247], ["O", 0.507, 0.0738, 0.4856], ["N", 0.6613, 0.3022, 0.497], ["O", 0.3652, 0.3052, 0.6534], ["O", 0.3741, 0.0379, 0.7053], ["Hf", 0.6133, 0.1449, 0.7505], ["O", 0.2376, 0.2075, 0.4926], ["O", 0.0237, 0.3819, 0.6574], ["O", 0.8806, 0.873, 0.4602], ["O", 0.3768, 0.8859, 0.4572], ["Ta", 0.9552, 0.6417, 0.592], ["Hf", 0.8728, 0.5209, 0.8877], ["Hf", 0.6146, 0.9165, 0.8067], ["Hf", 0.8743, 0.8065, 0.8595], ["N", 0.9719, 0.2315, 0.8281], ["O", 0.6908, 0.039, 0.9579], ["N", 0.1104, 0.435, 0.8016], ["Hf", 0.9854, 0.5705, 0.786], ["O", 0.1972, 0.2039, 0.7255], ["N", 0.9273, 0.1822, 0.7231], ["Ta", 0.3101, 0.8705, 0.6008], ["O", 0.6268, 0.2964, 0.8], ["N", 0.2887, 0.2202, 0.8168], ["N", 0.3822, 0.8462, 0.981], ["O", 0.8769, 0.3662, 0.9901], ["O", 0.8338, 0.7684, 0.5899], ["O", 0.0215, 0.7199, 0.9486], ["O", 0.4954, 0.5143, 0.6975], ["N", 0.6228, 0.9182, 0.7369], ["Hf", 0.1525, 0.3465, 0.8568], ["Hf", 0.3429, 0.8686, 0.9112], ["O", 0.4818, 0.0564, 0.7894], ["O", 0.3872, 0.7588, 0.5617], ["Ta", 0.7336, 0.4341, 0.6125], ["Hf", 0.8553, 0.3373, 0.694], ["Hf", 0.6976, 0.1422, 0.6256], ["O", 0.6507, 0.9482, 0.6292], ["O", 0.2429, 0.7105, 0.486], ["Hf", 0.3061, 0.0869, 0.7647], ["O", 0.3925, 0.528, 0.6122], ["N", 0.8643, 0.0384, 0.6361], ["Hf", 0.1361, 0.1167, 0.5349], ["O", 0.6261, 0.1313, 0.5669], ["N", 0.8457, 0.4136, 0.4634], ["Ta", 0.9629, 0.1332, 0.8891], ["N", 0.49, 0.2372, 0.8678], ["O", 0.0747, 0.669, 0.7386], ["N", 0.18, 0.2348, 0.6034], ["N", 0.7836, 0.8294, 0.8049], ["Ta", 0.4546, 0.3336, 0.8094], ["O", 0.7633, 0.5247, 0.9468], ["O", 0.1321, 0.0098, 0.6716], ["O", 0.6376, 0.9758, 0.8703], ["Ta", 0.8005, 0.8608, 0.6407], ["Hf", 0.1649, 0.8253, 0.7122], ["Ta", 0.1221, 0.6251, 0.9084], ["Hf", 0.0605, 0.2836, 0.7641], ["Ta", 0.0106, 0.3379, 0.5932], ["O", 0.9849, 0.1889, 0.9481], ["Hf", 0.42, 0.6251, 0.8538], ["O", 0.3231, 0.7465, 0.7202], ["O", 0.9339, 0.9669, 0.8871], ["O", 0.7727, 0.6756, 0.4903], ["Ta", 0.295, 0.3815, 0.5921], ["O", 0.1876, 0.9471, 0.7585], ["O", 0.8019, 0.4498, 0.8349], ["Hf", 0.3791, 0.6394, 0.6711], ["O", 0.545, 0.2534, 0.9529], ["O", 0.515, 0.5049, 0.8066], ["O", 0.8597, 0.8722, 0.9829], ["O", 0.0778, 0.7158, 0.5592], ["Hf", 0.521, 0.9382, 0.6804], ["O", 0.3917, 0.3636, 0.4591], ["O", 0.2203, 0.7882, 0.6437], ["N", 0.9173, 0.8786, 0.7018], ["Hf", 0.4332, 0.3676, 0.9131], ["O", 0.3054, 0.9666, 0.8553], ["Ta", 0.0629, 0.535, 0.6883]]}, "structure_after_r2scan": {"lattice_angstrom": [[10.88, 0.0, 0.0], [0.0, 10.88, 0.0], [0.0, 0.0, 30.724]], "sites_fractional": [["Si", 0.9775, 0.9645, 0.4428], ["Si", 0.2754, 0.262, 0.4435], ["Si", 0.9691, 0.4718, 0.4399], ["Si", 0.278, 0.7608, 0.4441], ["Si", 0.4707, 0.978, 0.4423], ["Si", 0.7481, 0.2838, 0.4475], ["Si", 0.4797, 0.4793, 0.4433], ["Si", 0.7822, 0.7504, 0.4446], ["Si", 0.1203, 0.3631, 0.4008], ["Si", 0.3734, 0.1212, 0.3967], ["Si", 0.1255, 0.865, 0.4001], ["Si", 0.3756, 0.62, 0.3982], ["Si", 0.6189, 0.375, 0.3966], ["Si", 0.8665, 0.1246, 0.4067], ["Si", 0.6255, 0.8646, 0.4051], ["Si", 0.8802, 0.6215, 0.395], ["Si", 0.9943, 0.2411, 0.3562], ["Si", 0.2449, 0.9959, 0.3543], ["Si", 0.0028, 0.7487, 0.3526], ["Si", 0.2438, 0.4964, 0.3555], ["Si", 0.4985, 0.2473, 0.353], ["Si", 0.7461, 0.9981, 0.3582], ["Si", 0.5018, 0.7478, 0.3554], ["Si", 0.7472, 0.4992, 0.3532], ["Si", 0.125, 0.125, 0.3098], ["Si", 0.375, 0.375, 0.3098], ["Si", 0.125, 0.625, 0.3098], ["Si", 0.375, 0.875, 0.3098], ["Si", 0.625, 0.125, 0.3098], ["Si", 0.875, 0.375, 0.3098], ["Si", 0.625, 0.625, 0.3098], ["Si", 0.875, 0.875, 0.3098], ["Si", 0.0, 0.0, 0.2656], ["Si", 0.25, 0.25, 0.2656], ["Si", 0.0, 0.5, 0.2656], ["Si", 0.25, 0.75, 0.2656], ["Si", 0.5, 0.0, 0.2656], ["Si", 0.75, 0.25, 0.2656], ["Si", 0.5, 0.5, 0.2656], ["Si", 0.75, 0.75, 0.2656], ["Si", 0.125, 0.375, 0.2213], ["Si", 0.375, 0.125, 0.2213], ["Si", 0.125, 0.875, 0.2213], ["Si", 0.375, 0.625, 0.2213], ["Si", 0.625, 0.375, 0.2213], ["Si", 0.875, 0.125, 0.2213], ["Si", 0.625, 0.875, 0.2213], ["Si", 0.875, 0.625, 0.2213], ["Si", 0.0, 0.25, 0.1771], ["Si", 0.25, 0.0, 0.1771], ["Si", 0.0, 0.75, 0.1771], ["Si", 0.25, 0.5, 0.1771], ["Si", 0.5, 0.25, 0.1771], ["Si", 0.75, 0.0, 0.1771], ["Si", 0.5, 0.75, 0.1771], ["Si", 0.75, 0.5, 0.1771], ["Si", 0.125, 0.125, 0.1328], ["Si", 0.375, 0.375, 0.1328], ["Si", 0.125, 0.625, 0.1328], ["Si", 0.375, 0.875, 0.1328], ["Si", 0.625, 0.125, 0.1328], ["Si", 0.875, 0.375, 0.1328], ["Si", 0.625, 0.625, 0.1328], ["Si", 0.875, 0.875, 0.1328], ["Si", 0.0034, 0.9995, 0.0874], ["Si", 0.2509, 0.2462, 0.0855], ["Si", 0.0053, 0.4982, 0.0857], ["Si", 0.2415, 0.7542, 0.0884], ["Si", 0.4986, 0.0066, 0.0882], ["Si", 0.7501, 0.2498, 0.0883], ["Si", 0.502, 0.5013, 0.0898], ["Si", 0.7499, 0.7487, 0.088], ["Si", 0.1285, 0.3682, 0.038], ["Si", 0.3771, 0.1231, 0.038], ["Si", 0.1272, 0.8812, 0.0386], ["Si", 0.3707, 0.626, 0.0494], ["Si", 0.6346, 0.3863, 0.0443], ["Si", 0.8741, 0.1218, 0.0444], ["Si", 0.6226, 0.8789, 0.0466], ["Si", 0.8802, 0.6296, 0.0419], ["Si", 0.9734, 0.2582, 0.9969], ["Si", 0.2818, 0.9682, 0.9914], ["Si", 0.9753, 0.7782, 0.9961], ["Si", 0.2789, 0.4889, 0.0009], ["Si", 0.4941, 0.2799, 0.0029], ["Si", 0.7649, 0.98, 0.0013], ["Si", 0.48, 0.7637, 0.0074], ["Si", 0.7832, 0.4836, 0.9975], ["Hf", 0.7918, 0.7934, 0.7445], ["O", 0.6918, 0.2908, 0.7184], ["Ta", 0.794, 0.246, 0.8247], ["O", 0.5751, 0.6769, 0.9802], ["Hf", 0.4664, 0.582, 0.548], ["O", 0.3402, 0.4448, 0.8571], ["O", 0.4601, 0.0405, 0.9118], ["N", 0.5415, 0.5466, 0.4886], ["O", 0.6072, 0.3, 0.6333], ["O", 0.603, 0.0998, 0.6821], ["O", 0.2298, 0.9555, 0.5693], ["Hf", 0.6798, 0.566, 0.8135], ["O", 0.3301, 0.472, 0.5385], ["Hf", 0.1659, 0.5562, 0.5248], ["N", 0.008, 0.662, 0.856], ["O", 0.045, 0.5213, 0.4821], ["N", 0.1403, 0.4095, 0.575], ["O", 0.2005, 0.5358, 0.6814], ["Ta", 0.5427, 0.1877, 0.5252], ["O", 0.2414, 0.5586, 0.956], ["N", 0.7664, 0.6765, 0.8745], ["Ta", 0.5269, 0.3367, 0.6945], ["N", 0.8425, 0.2698, 0.622], ["O", 0.7611, 0.4845, 0.6635], ["Ta", 0.6274, 0.1146, 0.9076], ["O", 0.2908, 0.285, 0.9154], ["Hf", 0.2944, 0.1227, 0.6781], ["O", 0.3982, 0.3961, 0.9848], ["N", 0.9674, 0.4345, 0.7353], ["O", 0.3955, 0.9945, 0.6375], ["O", 0.709, 0.7698, 0.6824], ["N", 0.0654, 0.464, 0.9004], ["N", 0.4686, 0.2676, 0.7499], ["N", 0.2689, 0.7088, 0.8801], ["O", 0.2384, 0.0042, 0.9412], ["N", 0.797, 0.6166, 0.7687], ["N", 0.9514, 0.6721, 0.6498], ["O", 0.0515, 0.9958, 0.4876], ["O", 0.0174, 0.1762, 0.555], ["Hf", 0.725, 0.4965, 0.5078], ["O", 0.4117, 0.2561, 0.5612], ["N", 0.8466, 0.5032, 0.5677], ["O", 0.6103, 0.486, 0.5692], ["O", 0.5017, 0.7779, 0.8916], ["Ta", 0.3309, 0.1393, 0.8805], ["O", 0.4629, 0.7669, 0.6521], ["N", 0.786, 0.2017, 0.885], ["N", 0.7374, 0.1069, 0.7967], ["O", 0.1402, 0.1637, 0.8798], ["Ta", 0.9847, 0.0339, 0.6872], ["O", 0.5663, 0.7229, 0.8145], ["N", 0.5417, 0.5307, 0.8886], ["Hf", 0.6279, 0.6646, 0.9194], ["O", 0.5057, 0.0573, 0.4874], ["N", 0.6559, 0.2871, 0.4953], ["O", 0.3839, 0.2822, 0.66], ["O", 0.3979, 0.0156, 0.721], ["Hf", 0.6083, 0.1148, 0.7509], ["O", 0.2365, 0.193, 0.4892], ["O", 0.0048, 0.4081, 0.6529], ["O", 0.874, 0.8638, 0.4578], ["O", 0.3672, 0.8777, 0.4584], ["Ta", 0.9326, 0.648, 0.5882], ["Hf", 0.8861, 0.5298, 0.8905], ["Hf", 0.631, 0.9063, 0.8143], ["Hf", 0.891, 0.8121, 0.8602], ["N", 0.9788, 0.2275, 0.8254], ["O", 0.6986, 0.0501, 0.96], ["N", 0.1219, 0.4325, 0.8008], ["Hf", 0.9849, 0.5605, 0.7905], ["O", 0.2128, 0.1771, 0.7376], ["N", 0.9486, 0.1801, 0.7198], ["Ta", 0.3255, 0.8561, 0.6074], ["O", 0.6436, 0.3418, 0.8081], ["N", 0.3056, 0.2206, 0.8219], ["N", 0.3794, 0.849, 0.9766], ["O", 0.8781, 0.3709, 0.987], ["O", 0.8336, 0.7875, 0.5847], ["O", 0.0264, 0.7207, 0.9488], ["O", 0.4932, 0.501, 0.6993], ["N", 0.6344, 0.9143, 0.7443], ["Hf", 0.1658, 0.3529, 0.8584], ["Hf", 0.3493, 0.8707, 0.9075], ["O", 0.4951, 0.0384, 0.8], ["O", 0.4049, 0.75, 0.5677], ["Ta", 0.7364, 0.4148, 0.6111], ["Hf", 0.8601, 0.3288, 0.6945], ["Hf", 0.7078, 0.1227, 0.6267], ["O", 0.6688, 0.9334, 0.6298], ["O", 0.2507, 0.6842, 0.4886], ["Hf", 0.3136, 0.0536, 0.7819], ["O", 0.3777, 0.5067, 0.6179], ["N", 0.8838, 0.0219, 0.637], ["Hf", 0.1486, 0.0803, 0.5293], ["O", 0.6405, 0.116, 0.5668], ["N", 0.8412, 0.4043, 0.4623], ["Ta", 0.9706, 0.139, 0.8898], ["N", 0.5024, 0.2421, 0.8707], ["O", 0.0566, 0.671, 0.7404], ["N", 0.1847, 0.219, 0.626], ["N", 0.8153, 0.8609, 0.8059], ["Ta", 0.4609, 0.334, 0.8107], ["O", 0.7646, 0.5342, 0.9466], ["O", 0.1549, 0.9891, 0.6786], ["O", 0.6677, 0.9772, 0.8751], ["Ta", 0.8252, 0.8462, 0.6449], ["Hf", 0.1684, 0.8176, 0.7188], ["Ta", 0.1346, 0.6298, 0.9092], ["Hf", 0.0694, 0.2779, 0.7659], ["Ta", 0.0397, 0.2885, 0.6023], ["O", 0.9876, 0.1892, 0.9496], ["Hf", 0.4229, 0.627, 0.8489], ["O", 0.3176, 0.7229, 0.727], ["O", 0.9532, 0.9726, 0.8884], ["O", 0.768, 0.6651, 0.4883], ["Ta", 0.3065, 0.3571, 0.5976], ["O", 0.188, 0.9242, 0.768], ["O", 0.8412, 0.4556, 0.8344], ["Hf", 0.3676, 0.6235, 0.6757], ["O", 0.5535, 0.2559, 0.9537], ["O", 0.485, 0.5094, 0.7983], ["O", 0.8635, 0.8751, 0.982], ["O", 0.0851, 0.6771, 0.5629], ["Hf", 0.5498, 0.9092, 0.6828], ["O", 0.3805, 0.3659, 0.4565], ["O", 0.227, 0.7695, 0.6467], ["N", 0.9308, 0.8765, 0.7058], ["Hf", 0.449, 0.3794, 0.9141], ["O", 0.301, 0.9801, 0.8515], ["Ta", 0.0351, 0.5495, 0.6888]]}, "definitions": "The barrier for holes is the channel's valence edge less the insulator's, and that for electrons is the insulator's conduction edge less the channel's. By our own rule, the glass's valence edge passes over one filled level for every 20 anions, which in oxides usually puts it 0.2 to 0.7 eV under the highest, and with nitrogen can put it further. Its conduction edge passes over up to as many empty levels that are spread over fewer than ten atoms.", "run_times": ["r²SCAN and HSE06 on the channel's crystal in our DFT code (8 atoms): 26 s on 16 vCPUs (Intel Xeon).", "melt, quench and vibrations of the glass with PET-MAD, 6 runs (102 atoms): 3,361 to 5,894 s each on 4 vCPUs (AMD EPYC).", "r²SCAN relaxation of the glass in our DFT code, 6 runs (102 atoms): 476 to 1,378 s each on 16 vCPUs (Intel Xeon).", "levels of the glass in our DFT code, once with HSE06 and twice with dielectric-dependent PBE0, 6 runs (102 atoms): 443 to 1,097 s each on 16 vCPUs (AMD EPYC, Intel Xeon).", "melt and quench of the insulator on the channel with PET-MAD, 10 runs (218 atoms): 842 to 1,650 s each on 16 vCPUs (AMD EPYC, Intel Xeon).", "r²SCAN relaxation of the stack in our DFT code, 10 runs (218 atoms): 162 to 438 s each on 16 vCPUs (AMD EPYC, Intel Xeon)."]}